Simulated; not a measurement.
{"fragment": "AlHCp", "formula": "AlC5H6", "abbreviations": {"Cp": "cyclopentadienyl, C5H5"}, "face": "Al₃Ti(110)", "about": "Part of a network of reactions for the thermal atomic layer deposition of Al3Ti on itself. The slab was cut from the crystal at rev-vdW-DF2's lattice (a = 3.833, c = 8.610 Å), and is 8.1 Å thick, with its lowest 57% of atoms held and Al outermost. In rev-vdW-DF2 it had the lowest surface energy of 23 endings of 9 low-index faces that aren't polar, each in its smallest cell, at chemical potentials midway between those of the film's equilibria with its two neighbouring solids. In rev-vdW-DF2's tests of this slab with Cl, CO and an adatom, a finer k-mesh than the energies' moved an energy of adsorption by up to 0.03 eV (1.9%), a wider cell (where the site was the same) by 0.007 eV (0.5%), and more held layers by 0.07 eV (4.5%), where the percentages are of those energies' mean size.", "method": "Plane-wave PAW DFT. rev-vdW-DF2 made the structures and vibrations, from starts that learned potentials proposed, and r²SCAN+rVV10, optB88-vdW and RPBE are single points on those structures. optB88-vdW is close kin to rev-vdW-DF2, so their agreement shows little, and RPBE has no dispersion, so it binds large fragments too weakly. A star marks what is adsorbed. Each fragment is alone in its cell on a clean face, where a film that grows is crowded and rough. Energies are electronic, with no zero-point energy unless they say so. The slab is Al66Ti18, with its lowest 48 atoms held, in a cell of 1.40 nm² by 25 Å, with a dipole correction. Its k-mesh is 2×2 shifted for structures and 3×3 shifted for energies, which are extrapolated from a Gaussian smearing of 0.2 eV. Each energy had a search for lower electronic states. rev-vdW-DF2's also tested for a magnet, and the other methods have spin only where it found one. Free molecules and solids were relaxed in rev-vdW-DF2 too, in cells and meshes of their own, and each method has one cutoff for them and the slab. Atoms count as bonded within 1.22 times the sum of their covalent radii plus 0.1 Å, and hollows of different stacking aren't told apart. Wavenumbers are with the slab held still, so by the reduced mass the stretch of a bond to one of its atoms is too low, by up to about half where that atom is much the lighter.", "search": "The learned potential PET-MAD relaxed 64 starts, which were made by docking it at random sites. It then tried 32 changes to the lowest. Another learned potential relaxed 96 more starts. DFT relaxed 4 of the proposed structures.", "known_errors": ["Against 9 binding energies of H, O and small molecules on Ru, Rh and Ir, derived from measurements, the mean absolute error was 0.33 eV (29% of the mean size) in rev-vdW-DF2, 0.49 (43%) in r²SCAN+rVV10, 0.33 (29%) in optB88-vdW and 0.29 (25%) in RPBE. In rev-vdW-DF2, all of them were too strong. RPBE's error is mostly that of NH₃ and two alkanes, which it binds too weakly or not at all. In rev-vdW-DF2, 7 differences between them of over 0.2 eV (0.61 on average) were 25% off, and 100% had the right sign. So rev-vdW-DF2 missed our pass mark (0.2 eV and 25%, with differences under 50% off and 85% right in sign). Trends between faces are barely tested. No measured case had a halogen, a precursor or a large ligand, or was on Mo or a compound.", "In all 26 whole reactions that were checked against tabulated enthalpies (of metal halides, carbonyls and RuO₄), all four methods put the way from the gaseous precursor to the film too far uphill, by a mean 1.6 to 1.9 eV a molecule (47% to 57% of the mean size). Their spread doesn't show this error, and how it's shared among the steps is unknown.", "A random 75 early fragments were searched again, about three times as hard and from another seed. In rev-vdW-DF2 that found a state over 0.1 eV lower (3% of a mean formation energy) in 6 of them, by at most 0.8 eV. The larger ones among them had had about 50 to 65 starts on PET-MAD, where later ones have 112."], "first_starts_that_became_something_else_on_PET-MAD": {"Al(Cp)* + H*": 11, "Al(CpH)*": 1}, "formation_energy_eV": {"reaction": "Al(solid) + 5 CH4(g) → AlH(Cp)* + 7 H2(g)", "rev-vdW-DF2": 4.61, "r²SCAN+rVV10": 5.29, "optB88-vdW": 4.52, "RPBE": 5.98, "range": "1.46 eV, 29% of their mean size (0.77 eV without RPBE)", "signs": "agree"}, "in_rev-vdW-DF2": {"bonded": "Al to 4 Al and 1 Ti; H to 1 Al", "bonds_to_the_slab_Å": {"Al1–Ti(s)": [2.57], "Al1–Al(s)": [2.62, 2.86, 2.89, 3.12], "H12–Al(s)": [1.79]}, "own_bonds_Å": {"C2–C4": 1.4, "C4–C6": 1.43, "Al1–C8": 2.46, "C6–C8": 1.4, "Al1–C10": 2.12, "C2–C10": 1.44, "C8–C10": 1.45, "Al1–H12": 1.79}, "bader_charge_e": -0.72, "bader_charges_e": {"Al1": 0.85, "C2": -0.09, "C4": -0.16, "C6": -0.1, "C8": -0.17, "C10": -0.45}, "work_function_eV": {"clean": 4.3, "with_it": 3.94}, "d_band_centre_of_the_bonded_atoms_when_clean_eV": 1.23, "largest_move_of_a_slab_atom_Å": 0.18, "wavenumbers_cm-1": "40 57 70 125 132 170 202 243 399 505 584 599 729 752 765 818 821 848 873 977 994 1046 1051 1068 1103 1221 1237 1321 1357 1400 1437 3088 3105 3118 3126 3132", "poses_and_their_eV_above_it_on_the_structures_mesh": [["Al to 4 Al and 1 Ti; H to 1 Al", 0.0], ["Al to 3 Al and 1 Ti; H to 1 Al", 0.39]], "structure_Å": "Al1 0.00 0.00 1.24; C2 1.67 -1.53 2.87; H3 2.72 -1.25 2.86; C4 1.14 -2.80 2.61; H5 1.71 -3.70 2.41; C6 -0.28 -2.74 2.77; H7 -0.97 -3.58 2.67; C8 -0.63 -1.43 3.14; H9 -1.63 -1.08 3.39; C10 0.58 -0.64 3.18; H11 0.69 0.32 3.70; H12 -1.06 1.35 1.76; Ti(s) 0.29 -0.22 -1.30; Al(s) -1.10 -2.35 -0.02; Al(s) 1.65 1.96 -0.04; Al(s) 1.67 -2.34 0.02; Al(s) -1.16 2.06 0.12"}, "run_times": ["a search for a fragment's poses with the learned potential PET-MAD (96 atoms): 351 s on 16 vCPUs (AMD EPYC).", "relaxations with a learned potential, and not DFT (96 atoms): 16 s on one shared H100.", "rev-vdW-DF2 relaxation of a slab, 5 runs (84 to 96 atoms): 22 to 197 s each on 16 vCPUs (AMD EPYC).", "rev-vdW-DF2 single point on a slab, with a search for lower electronic states, 3 runs (84 to 96 atoms): 16 to 228 s each on 16 vCPUs (AMD EPYC).", "r²SCAN+rVV10 single point on a slab, with a search for lower electronic states, 2 runs (84 to 96 atoms): 80 to 87 s each on 16 vCPUs (AMD EPYC).", "optB88-vdW single point on a slab, with a search for lower electronic states, 2 runs (84 to 96 atoms): 23 to 42 s each on 16 vCPUs (AMD EPYC).", "RPBE single point on a slab, with a search for lower electronic states, 2 runs (84 to 96 atoms): 21 to 34 s each on 16 vCPUs (AMD EPYC).", "rev-vdW-DF2 force constants of an adsorbate by finite differences in the DFT code, 2 runs (96 atoms): 358 to 409 s each on 16 vCPUs (AMD EPYC)."]}